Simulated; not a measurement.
{"formula": "Sc4IrAu3", "space_group": "P4/mmm", "property": "optical response and colour of a metal", "method": {"name": "r²SCAN", "program": "dft", "known_error": "In our tests on 21 metals, its reflectance near 633 nm missed the measured one by 4 percentage points in the median, but by 19 to 28 in copper, TiN and AuAl₂, and in an earlier test by 38 in VN."}, "notes": ["The spectrum is that of independent particles, without local fields or spin–orbit coupling. The free electrons' damping isn't calculated, but taken as 0.1 eV. The transitions between bands are smeared by 0.1 eV, and their lifetimes, which would smooth peaks and dips, are left out.", "A reflectance is a flat surface's at normal incidence, and the colour is that of its mirror reflection in daylight. They and ε are means over polarisations. The film is free-standing and has that mean ε, and the sunlight is AM1.5G. The sphere is far smaller than the wavelength, and a value for a range is a mean over photon energy. The dip is the lowest clear local minimum from 390 to 750 nm, and its place is only rough.", "r²SCAN puts the filled d bands of Au too high, so any transitions from them begin too low, in a true metal by some tenths of an eV.", "The lowest plasmon is taken as the first energy at which ε₁ rises through zero with an ε₂ under 2, or under 5 if that zero is sharp. The strongest peak of energy loss can lie far higher. Over 8 eV ε₁ often grazes zero, so the plasmon can be many eV wide, and another zero could have counted. Its energy hasn't been tested against measurement."], "structure": {"cell": {"a": 3.302, "c": 13.684}, "sites": [["Sc", "2g", 0, 0, 0.1151], ["Sc", "2g", 0, 0, 0.3717], ["Ir", "1c", 0.5, 0.5, 0], ["Au", "1d", 0.5, 0.5, 0.5], ["Au", "2h", 0.5, 0.5, 0.2453]], "relaxed_in": "r²SCAN", "starting_structure": "a calculated one from the Alexandria database"}, "values": {"unscreened_plasma_energy_of_free_electrons_eV": 5.67, "polarisation_of_plasmon_and_onset": "none, as they are those of the mean ε", "lowest_plasmon_eV": 12.19, "interband_onset_eV": null, "reflectance_percent": {"450 nm": 28, "550 nm": 32, "633 nm": 51, "650 nm": 54}, "permittivity_at_633_nm": {"ε1": -3.7, "ε2": 6.2}, "dip_in_reflectance": {"wavelength_nm": 510, "reflectance_percent": 27}, "interband_ε2": {"0.5 eV": 39, "0.75 eV": 20, "1 eV": 14, "1.25 eV": 9.8, "1.5 eV": 8.4, "2 eV": 5.6, "3 eV": 6.4, "5 eV": 9.4}, "plasmonic_quality_−ε1/ε2_at_633_nm": 0.6, "colour_CIELAB": {"L*": 66, "a*": 14, "b*": 11, "C*": 18}, "sunlight_absorbed_by_an_opaque_piece_percent": 40, "daylight_through_a_10_nm_film_percent": 57, "width_of_hyperbolic_range_eV": 0.0, "absorption_of_a_small_sphere_in_water_um2_per_um3": {"400 to 700 nm": 26, "700 to 1350 nm": 7.7}, "mean_interband_ε2_from_800_to_2500_nm": 16}, "ground_state": {"method": "r²SCAN", "program": "dft", "energy_above_hull_meV_per_atom": 17, "magnetic_order": "none"}, "notes_on_the_results": {"notes": ["The free electrons' plasma energy is 5.67 eV (5.7 across c and 5.6 along c). The mean ε₁ first rises through zero at 2.25 eV, but with an ε₂ of 5.5 that is too damped to count as a plasmon. The lowest zero that is sharp, or has little loss, is the plasmon at 12.19 eV.", "Up to 8 eV, the mean ε₂ of the transitions between bands has a local peak of 13 at 4.4 eV. It is already over 1 at 0.3 eV, the lowest energy that is looked at, so no onset is given. A clear window, in which it stays under 1 just above the plasmon, is looked for only where the plasmon lies under 5 eV.", "At 633 nm, depending on the polarisation, it reflects 48% across c and 57% along c, a contrast of 9 points.", "Between 0.5 and 5 eV, a small sphere of it in water absorbs with its most prominent peak at 2.08 eV, where its cross-section for each volume is 36 μm² per μm³ and ε is −3.0 + 5.6i for the polarisation that absorbs most. By 5 eV that cross-section has risen further, to 47. The sphere's plasmon needs ε₁ near −3.5 and a small ε₂.", "From 4.58 eV to 5.09 eV, ε₁ is negative for one polarisation and positive for another, and that is the widest of several such stretches. But to count as hyperbolic it has to be larger in size than ε₂ in both, and no such range is 0.05 eV wide. Within that stretch it comes nearest at 4.82 eV, where ε is 0.67 + 9.6i across c and −0.70 + 10i along c."]}, "run_times": {"this_property": ["r²SCAN single point with independent-particle optics (8 atoms, 392 k-points, 132 bands, k·p interpolation between the k-points): 96 s on 4 vCPUs (AMD EPYC)."]}}